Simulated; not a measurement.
{"title": "On YF₃(010) with one added YF₃ unit, one Y atom takes 1 Cl in exchange for the surface's halide", "sort": "ligand exchange", "process": "A model of a step in thermal atomic layer etching. Materials and reagents are varied systematically, so this pair needn't be a known or workable etch.", "surface": "YF₃(010) with one added YF₃ unit. The reacting atom is the added Y. It starts with 6 F as neighbours, of which 1 F is terminal.", "notation": "Each energy is that of its equation's right side less the left, so it's negative where energy is released. What isn't in square brackets is a gas.", "series": [{"series": "On fluorides and fluorinated surfaces, a metal atom takes 1 Cl in exchange for the surface's halide", "what_changes": "the surface", "here": "YF₃(010) with one added YF₃ unit"}, {"series": "On YF₃(010) with one added YF₃ unit, one Y atom takes 1 of an anionic ligand in exchange for the surface's halide", "what_changes": "the ligand", "here": "Cl"}, {"series": "On YF₃(010) with one added YF₃ unit, one Y atom takes one Cl after another", "what_changes": "their number", "here": 1}], "method": {"slab": "The slab was cut from the crystal, at r²SCAN+rVV10's lattice, as a stoichiometric and nonpolar one whose ending the learned potential PET-MAD chose. Both its sides were relaxed in r²SCAN+rVV10 before its lowest atoms were held. One formula unit was then put on top, in the lowest place that the potential found, as a model of a rough surface. For this record DFT relaxed all but the 36 held atoms of the slab's 148 (Y₃₇F₁₁₁), in a periodic cell of 13.02 by 13.46 Å at 71° (1.66 nm²) that is 32.5 Å high.", "dft": "Plane-wave PAW DFT in our DFT code, with a cutoff of 570 eV (around which the plane waves fade out), the Γ point alone, Gaussian smearing of 0.02 eV and a dipole correction. Each gas is one molecule in a box, at the same cutoff. Structures were converged on r²SCAN+rVV10's own forces, to 0.03 eV/Å unless a doubt says otherwise, by our optimiser, in which a learned potential only chooses the next point. Each energy is then a single point with a search for lower electronic states, magnetic ones included. The values in HSE06-D3(BJ), rev-vdW-DF2, RPBE and ωB97M-V are such single points on r²SCAN+rVV10's structures, and not those methods' own minima or saddles. RPBE has no dispersion term, so can put a state that dispersion binds, as it does a large adsorbed molecule, far too high.", "search": "Each changed surface was searched with the potential PET-MAD-S 1.6, learned from r²SCAN without spin, with D3(BJ) added, in 144 to 480 relaxations from random starts, short hot dynamics, ligands placed anew and hops of anions. Only forms in which every ligand is whole and bonded to the reacting atom, and no other metal atom has moved by over 1.6 Å, were counted. Those counts include a deeper search, from new starts and with more moves of anions, for the surface without its Y atom and 3 F. The vacancy was also searched without the limit on moves, which gained 0.1 eV at most. Molecules' shapes and spins were searched with the learned potential OrbMol-v2. DFT relaxed the lowest one or few of each, and its own lowest is given. A lower form may exist.", "crystal": "The bulk crystal is YF₃ in the space group Pnma, relaxed in r²SCAN+rVV10, with a 4×3×5 mesh of k-points."}, "known_errors": ["This sort missed our check against the temperatures at which chlorosilanes and TiCl₄ begin to etch fluoride powders, which tests only an order. Over 17 cases, the energy of an atom's whole removal from one flat face in r²SCAN+rVV10 put 28 of 38 like pairs (74%) in the measured order, where the mark was 75% and chance gives 50%. Those cases rest on seven slabs, and no other ligand or sort of surface was tested.", "A search with twice the effort and another seed led DFT to a form of one of the changed surfaces over 0.1 eV lower in 11 of 46 repeated cases (by up to 1.33 eV). Those repeats were made without any deeper search. On halides, slabs with 1.5 to 2.1 times the atoms changed 12 cases' energies by 0.076 eV on average (2.1% of their mean size), and by at most 0.22. VASP, on the same structures and where it found the same total moments, changed 26 cases' energies by 0.035 eV on average (1.3% of their mean size), and by at most 0.18. A finer k-mesh changed 24 cases' energies by 0.007 eV on average (0.2% of their mean size), and by at most 0.08.", "With two or more ligands on the atom, one search alone can miss a far lower form. ", "Molecules and crystals passed our check of the changes between like cases, against measured or tabulated enthalpies, which include the vibrations that these energies lack. r²SCAN+rVV10's mean errors, with their shares of the enthalpies' mean size, were 0.17 eV (5%) for 19 sublimations of halides, 0.10 eV (9%) for 13 gaseous dimers and adducts, 0.31 eV (33%) for 9 gas reactions that each exchange two to four F for Cl (half of it from InF₃ alone) and 0.33 eV (35%) for 4 reactions that form gaseous acetylacetonates. In the first two groups its values mostly lie above the enthalpies. On r²SCAN+rVV10's structures the four shares were 4, 8, 50 and 52% in HSE06-D3(BJ); 11, 10, 39 and 46% in rev-vdW-DF2; 43, 42, 41 and 53% in RPBE; 4, 5, 35 and 24% in ωB97M-V.", "Energies are electronic ones, extrapolated to no smearing, with no zero-point, thermal or entropy terms and no spin–orbit coupling. They hold for this slab and coverage, and the slab's size wasn't varied for this case.", "These are differences between minima. No barrier was calculated, nor any decomposition of the ligands, and each gas is the one written molecule, though some would condense or form larger ones."], "values": [{"quantity": "energy to take up the last ligand from its acid", "definition": "[the starting surface] + HCl → [the surface with 1 Cl on its Y atom and 1 F fewer] + HF", "eV": {"r²SCAN+rVV10": 0.03, "HSE06-D3(BJ)": -0.03, "rev-vdW-DF2": 0.11, "RPBE": 0.15, "ωB97M-V": 0.02}, "agreement": "The 4 methods with dispersion lie on both sides of zero, and span 0.14 eV."}, {"quantity": "energy for the atom to leave with its ligands", "definition": "[the surface with 1 Cl on its Y atom and 1 F fewer] → [the surface without its Y atom and 3 F] + YF₂Cl", "eV": {"r²SCAN+rVV10": 3.46, "HSE06-D3(BJ)": 3.31, "rev-vdW-DF2": 2.96, "RPBE": 1.81, "ωB97M-V": 3.39}, "agreement": "The 4 methods with dispersion agree on the sign, and span 0.50 eV, or 14% of r²SCAN+rVV10's value. RPBE, without dispersion, has the same sign as r²SCAN+rVV10."}, {"quantity": "energy for the atom to leave as its plain halide", "definition": "[the starting surface] → [the surface without its Y atom and 3 F] + YF₃", "eV": {"r²SCAN+rVV10": 3.49, "HSE06-D3(BJ)": 3.33, "rev-vdW-DF2": 3.0, "RPBE": 1.92, "ωB97M-V": 3.41}, "agreement": "The 4 methods with dispersion agree on the sign, and span 0.49 eV, or 14% of r²SCAN+rVV10's value. RPBE, without dispersion, has the same sign as r²SCAN+rVV10."}, {"quantity": "energy of the whole removal from this site", "definition": "[the starting surface] + HCl → [the surface without its Y atom and 3 F] + YF₂Cl + HF", "eV": {"r²SCAN+rVV10": 3.49, "HSE06-D3(BJ)": 3.27, "rev-vdW-DF2": 3.07, "RPBE": 1.96, "ωB97M-V": 3.41}, "agreement": "The 4 methods with dispersion agree on the sign, and span 0.42 eV, or 12% of r²SCAN+rVV10's value. RPBE, without dispersion, has the same sign as r²SCAN+rVV10."}, {"quantity": "energy of the whole removal from the bulk crystal", "definition": "[one Y atom's share of the bulk crystal] + HCl → YF₂Cl + HF", "eV": {"r²SCAN+rVV10": 4.81, "HSE06-D3(BJ)": 4.44, "rev-vdW-DF2": 4.19, "RPBE": 2.67, "ωB97M-V": 4.81}, "agreement": "The 4 methods with dispersion agree on the sign, and span 0.62 eV, or 13% of r²SCAN+rVV10's value. RPBE, without dispersion, has the same sign as r²SCAN+rVV10."}, {"quantity": "energy to take up the last ligand from another reagent", "definition": "[the starting surface] + SiCl₄ → [the surface with 1 Cl on its Y atom and 1 F fewer] + SiFCl₃", "eV": {"r²SCAN+rVV10": -0.52, "HSE06-D3(BJ)": -0.47, "rev-vdW-DF2": -0.37, "RPBE": -0.31, "ωB97M-V": -0.5}, "agreement": "The 4 methods with dispersion agree on the sign, and span 0.15 eV, or 29% of r²SCAN+rVV10's value. RPBE, without dispersion, has the same sign as r²SCAN+rVV10."}, {"quantity": "energy of the whole removal from this site by that reagent", "definition": "[the starting surface] + SiCl₄ → [the surface without its Y atom and 3 F] + YF₂Cl + SiFCl₃", "eV": {"r²SCAN+rVV10": 2.95, "HSE06-D3(BJ)": 2.84, "rev-vdW-DF2": 2.59, "RPBE": 1.5, "ωB97M-V": 2.89}, "agreement": "The 4 methods with dispersion agree on the sign, and span 0.36 eV, or 12% of r²SCAN+rVV10's value. RPBE, without dispersion, has the same sign as r²SCAN+rVV10."}], "states": {"about": "All of these are r²SCAN+rVV10's, unless a key names another method. An atom's number is its place in the cell, and a bonded neighbour is any atom within about 1.3 times the sum of the covalent radii. A slab's gap and edges are those of the whole thin slab at its k-points, surface states and underside included, so they aren't the material's own. Where a molecule has no bound empty level, its LUMO is a state of its box. The dipole is the whole cell's, and is positive where its positive end is on top. Numbers differ from state to state. Positions are those of the reacting atom, its ligands and their bonded neighbours, or of the atoms around a vacancy, with the vacuum along +z.", "each": [{"state": "the starting surface", "formula": "Y₃₇F₁₁₁", "bonded_neighbours_Å": {"Y145": "F146 1.98, F148 2.11, F147 2.16, F130 2.22, F131 2.37, F105 2.49"}, "bonds_that_tie_it_to_the_surface_Å": {"Y145": [2.11, 2.16, 2.22, 2.37, 2.49]}, "bader_charges_e": {"Y145": 2.36}, "gap_eV": {"r²SCAN+rVV10": 7.2, "HSE06-D3(BJ)": 8.52}, "band_edges_from_the_vacuum_eV": {"r²SCAN+rVV10": {"highest_filled": -9.33, "lowest_empty": -2.13}, "HSE06-D3(BJ)": {"highest_filled": -10.44, "lowest_empty": -1.92}}, "dipole_e_Å": -0.48, "positions_Å": "F105 6.87 3.29 14.33; F130 4.60 3.50 15.76; F131 5.82 1.09 15.51; Y145 6.50 2.97 16.78; F146 6.09 2.66 18.69; F147 6.69 5.06 16.26; F148 8.32 2.03 16.26"}, {"state": "the surface with 1 Cl on its Y atom and 1 F fewer", "formula": "Y₃₇ClF₁₁₀", "other_starts_relaxed_by_dft_lie_higher_by_eV": [0.29, 0.31, 0.35], "bonded_neighbours_Å": {"Y145": "F147 2.10, F146 2.14, F130 2.22, F131 2.35, F105 2.45, Cl148 2.46"}, "bonds_that_tie_it_to_the_surface_Å": {"Y145": [2.1, 2.14, 2.22, 2.35, 2.45]}, "ligands'_bonds_to_metal_atoms_Å": ["Cl: Cl148–Y145 2.46"], "rise_from_its_starting_place_Å": -0.04, "bader_charges_e": {"Y145": 2.32, "Cl148": -0.74}, "gap_eV": {"r²SCAN+rVV10": 5.55, "HSE06-D3(BJ)": 6.4}, "band_edges_from_the_vacuum_eV": {"r²SCAN+rVV10": {"highest_filled": -7.88, "lowest_empty": -2.33}, "HSE06-D3(BJ)": {"highest_filled": -8.52, "lowest_empty": -2.11}}, "dipole_e_Å": -0.67, "positions_Å": "F105 6.92 3.30 14.34; F130 4.67 3.60 15.67; F131 5.80 1.14 15.51; Y145 6.52 3.00 16.74; F146 6.76 5.08 16.26; F147 8.32 2.03 16.26; Cl148 5.86 2.56 19.07"}, {"state": "HCl", "formula": "HCl", "bonded_neighbours_Å": {"H1": "Cl2 1.28"}, "bader_charges_e": {"H1": 0.29, "Cl2": -0.29}}, {"state": "HF", "formula": "HF", "bonded_neighbours_Å": {"H1": "F2 0.92"}, "bader_charges_e": {"H1": 0.72, "F2": -0.72}}, {"state": "the surface without its Y atom and 3 F", "formula": "Y₃₆F₁₀₈", "bonded_neighbours_Å": {"F130": "Y32 2.22, Y31 2.22", "F131": "Y10 2.22, Y32 2.22", "F105": "Y28 2.27, Y31 2.39, Y32 2.46", "Y28": "8 F at 2.22 to 2.46", "Y31": "8 F at 2.22 to 2.45"}, "gap_eV": {"r²SCAN+rVV10": 7.86, "HSE06-D3(BJ)": 9.2}, "dipole_e_Å": 0.0, "positions_Å": "Y28 9.03 2.39 14.11; Y31 6.16 5.57 14.11; F105 6.96 3.32 14.15; F130 4.95 4.20 15.37; F131 5.91 1.01 15.37"}, {"state": "YF₂Cl", "formula": "YClF₂", "bonded_neighbours_Å": {"Y1": "F2 1.98, F3 1.98, Cl4 2.47"}, "bader_charges_e": {"Y1": 2.27, "F2": -0.76, "F3": -0.76, "Cl4": -0.76}, "homo_lumo_gap_eV": {"r²SCAN+rVV10": 5.08, "HSE06-D3(BJ)": 5.67}, "positions_Å": "Y1 8.06 7.57 8.42; F2 8.42 6.99 6.56; F3 6.69 6.57 9.43; Cl4 9.31 9.44 9.45"}, {"state": "YF₃", "formula": "YF₃", "bonded_neighbours_Å": {"Y1": "F2 1.99, F4 1.99, F3 1.99"}, "bader_charges_e": {"Y1": 2.32, "F4": -0.77}}, {"state": "SiCl₄", "formula": "SiCl₄", "bonded_neighbours_Å": {"Si1": "Cl3 2.02, Cl2 2.02, Cl5 2.02, Cl4 2.02"}, "bader_charges_e": {"Si1": 3.03, "Cl5": -0.76}}, {"state": "SiFCl₃", "formula": "SiCl₃F", "bonded_neighbours_Å": {"Si1": "F2 1.57, Cl3 2.01, Cl4 2.01, Cl5 2.01"}, "bader_charges_e": {"Si1": 3.14, "F2": -0.86, "Cl5": -0.76}}]}, "run_times": ["r²SCAN+rVV10 relaxation in our DFT code, with the learned potential PET-MAD choosing the steps, 7 runs (144 to 148 atoms): 86 to 223 s each on 16 vCPUs (Intel Xeon).", "r²SCAN+rVV10 single point in our DFT code, with a search for lower electronic states, 7 runs (144 to 148 atoms): 148 to 533 s each on 16 vCPUs (AMD EPYC, AMD EPYC 9755, Intel Xeon).", "search for low forms with the learned potential PET-MAD and D3(BJ), 6 runs (144 to 148 atoms): 2,554 to 6,171 s each on 16 vCPUs (AMD EPYC, Intel Xeon).", "rev-vdW-DF2 single point in our DFT code, with a search for lower electronic states, 4 runs (144 to 148 atoms): 72 to 269 s each on 16 vCPUs (AMD EPYC, Intel Xeon).", "RPBE single point in our DFT code, with a search for lower electronic states, 4 runs (144 to 148 atoms): 53 to 310 s each on 16 vCPUs (AMD EPYC, Intel Xeon).", "HSE06-D3(BJ) single point in our DFT code, with a search for lower electronic states, 3 runs (144 to 148 atoms): 21 to 22 s each on one H100.", "ωB97M-V single point in our DFT code, with a search for lower electronic states, 4 runs (144 to 148 atoms): 54 to 84 s each on one H100.", "HSE06-D3(BJ) single point in our DFT code, with a search for lower electronic states (148 atoms): 1,270 s on 16 vCPUs (AMD EPYC 9755).", "a run of our DFT code that needed more memory (148 atoms): 3,372 s on 16 vCPUs (Intel Xeon 6975P-C).", "search for a molecule's low forms with the learned potential OrbMol-v2, 6 runs (2 to 5 atoms): 9 to 18 s each on 8 vCPUs (AMD EPYC, Intel Xeon).", "r²SCAN+rVV10 relaxation of a molecule in our DFT code, with the learned potential OrbMol-v2 choosing the steps, 6 runs (2 to 5 atoms): 12 to 24 s each on 16 vCPUs (AMD EPYC).", "r²SCAN+rVV10 single point of a molecule in our DFT code, with a search for lower electronic states, 6 runs (2 to 5 atoms): 31 to 46 s each on 8 vCPUs (AMD EPYC).", "rev-vdW-DF2 single point of a molecule in our DFT code, with a search for lower electronic states, 6 runs (2 to 5 atoms): 18 to 31 s each on 8 vCPUs (AMD EPYC).", "RPBE single point of a molecule in our DFT code, with a search for lower electronic states, 6 runs (2 to 5 atoms): 9 to 19 s each on 8 vCPUs (AMD EPYC).", "HSE06-D3(BJ) single point of a molecule in our DFT code, with a search for lower electronic states, 6 runs (2 to 5 atoms): 17 to 42 s each on 8 vCPUs (AMD EPYC, Intel Xeon).", "ωB97M-V single point of a molecule in our DFT code, with a search for lower electronic states, 6 runs (2 to 5 atoms): 60 to 103 s each on 8 vCPUs (AMD EPYC).", "r²SCAN+rVV10 single point of the bulk crystal in our DFT code, with a search for lower electronic states (16 atoms): 11 s on 16 vCPUs (AMD EPYC).", "rev-vdW-DF2 single point of the bulk crystal in our DFT code, with a search for lower electronic states (16 atoms): 7 s on 16 vCPUs (AMD EPYC).", "RPBE single point of the bulk crystal in our DFT code, with a search for lower electronic states (16 atoms): 6 s on 16 vCPUs (AMD EPYC).", "HSE06-D3(BJ) single point of the bulk crystal in our DFT code, with a search for lower electronic states (16 atoms): 19 s on one H100.", "ωB97M-V single point of the bulk crystal in our DFT code, with a search for lower electronic states (16 atoms): 21 s on one H100."]}